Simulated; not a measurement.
{"formula": "Ba4Ge3S9Cl2", "space_group": "P6_3", "property": "the gap, split-off energies, and Rashba and valley splittings of an insulator", "method": {"name": "a study of the band edges with spin–orbit coupling, starting from the crystal as relaxed in r²SCAN+rVV10", "program": "dft", "settings": {"functional": "r2SCAN"}, "run_in": "r²SCAN with spin–orbit coupling", "as_run": ["The DFT code calculated the crystal again in r²SCAN with spin–orbit coupling, self-consistently and with no atom moved."], "in_general": "The DFT code finds the band edges self-consistently with spin–orbit coupling, on the ground state's structure. A Rashba or other linear coefficient is half the slope at which the spins' branches part, from where time reversal joins them. In r²SCAN, split-off energies lie typically 5% under the measurements in Carrier and Wei (arXiv:cond-mat/0403409). One giant Rashba splitting matches Sakano's photoemission (arXiv:1205.3005). The gaps are too narrow. The DFT code gives the levels and spins. Our own scripts take their differences and slopes, and take the crystal field out of a split-off energy by Hopfield's model."}, "notes": ["The DFT code calculated the crystal again in r²SCAN with spin–orbit coupling, self-consistently and with no atom moved."], "values": {"band_gap_with_spin–orbit_coupling_in_r²SCAN_in_eV": 3.06, "split-off_energy_of_the_valence_edge_in_r²SCAN_in_eV": null, "spin_splitting_at_the_valence_edge_in_r²SCAN_in_meV": 19, "linear_coefficient_of_the_valence_edge's_spin_splitting_in_r²SCAN_in_eV_Å": 0.08, "share_of_Rashba's_pattern_in_the_valence_edge's_spins_in_r²SCAN_in_%": 9, "share_of_the_valence_edge's_spins_on_one_axis_in_r²SCAN_in_%": 88, "overall_share_of_the_valence_edge's_spins_on_one_axis_in_r²SCAN_in_%": 49, "split-off_energy_of_the_conduction_edge_in_r²SCAN_in_eV": null, "spin_splitting_at_the_conduction_edge_in_r²SCAN_in_meV": 0, "linear_coefficient_of_the_conduction_edge's_spin_splitting_in_r²SCAN_in_eV_Å": 0.04, "share_of_Rashba's_pattern_in_the_conduction_edge's_spins_in_r²SCAN_in_%": 0, "share_of_the_conduction_edge's_spins_on_one_axis_in_r²SCAN_in_%": null, "overall_share_of_the_conduction_edge's_spins_on_one_axis_in_r²SCAN_in_%": null, "valley_splitting_of_the_valence_edge_in_r²SCAN_in_meV": 0}, "structure": {"cell": {"a": 9.787, "c": 12.058}, "sites": [["Ba", "2b", "1/3", "2/3", 0], ["Ba", "6c", 0.076, 0.3294, 0.6836], ["Ge", "6c", 0.1154, 0.4459, 0.3524], ["S", "6c", 0.0707, 0.7535, 0.9393], ["S", "6c", 0.0863, 0.4241, 0.1738], ["S", "6c", 0.1147, 0.6635, 0.4164], ["Cl", "2a", 0, 0, 0.2196], ["Cl", "2b", "1/3", "2/3", 0.7411]], "relaxed_in": "r²SCAN+rVV10", "starting_structure": "a measured one from the Crystallography Open Database"}, "notes_on_the_results": {"notes": ["Band gap with the coupling: 3.06 eV, indirect, from a point near k = (0.33, 0.21, 0) to Γ, against 3.07 eV without it. At the conduction edge's k-point the direct gap is only 42 meV wider. Here k is in the reciprocal axes of the conventional cell.", "Without the coupling, neither edge is a threefold level that lies clear of the other bands, so no split-off energy is given.", "Spins at the valence edge: the band's two branches lie 19 meV apart. The edge lies 0.142 Å⁻¹ from M, where time reversal makes them meet, and 4.9 meV higher than the band there. Near M they part by 2αk, with a linear coefficient α of 0.08 eV Å along [2 −3 0], under 0.05 roughly along [1 1 0], and next to nothing at right angles to both. The spins turn the opposite way to k as k goes round the point, in Dresselhaus's pattern. Their component along any one axis makes up at most 88% of their squared length, with each direction of k weighted by its splitting squared. The points that are equivalent to it, or nearly, have other axes, and over them all the share is 49%. Rashba's pattern makes up 9% of the spins' squared length, with the same weights.", "Spins at the conduction edge: the band's two branches lie within 1 meV of each other. Near Γ they have no splitting that is linear in k, or one with a coefficient under 0.05 eV Å. The fit gives about 0.036, which is too small for this tool to resolve."]}, "run_times": {"this_calculation": ["r²SCAN single point (36 atoms, 18 k-points): 22 s on 4 vCPUs (AMD EPYC).", "r²SCAN single point (36 atoms, 48 k-points): 14 s on 16 vCPUs (AMD EPYC).", "r²SCAN single point with band energies, 2 runs (36 atoms, 18 k-points): 35 s (bands at 26 k-points) and 44 s (bands at 36 k-points) on 16 vCPUs (AMD EPYC).", "r²SCAN+SOC single point with band energies (36 atoms, 18 k-points, with a search for the band edges over many further k-points): 2.9 min on 16 vCPUs (AMD EPYC).", "Together these used 73 vCPU-minutes."]}}